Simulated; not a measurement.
{"formula": "ZrS2", "space_group": "P-3m1", "property": "a first look at the phonon spectrum and its stability", "method": {"name": "harmonic phonons in a learned potential, starting from the crystal as relaxed in r²SCAN+rVV10", "program": "the learned potential PET-OMat", "settings": {"potential": "PET-OMat"}, "run_in": "PET-OMat", "by_quantity": ["standard entropy: PET-OMat, harmonic, on a structure that the potential relaxed and DFT didn't, at 298 K", "heat capacity: PET-OMat, harmonic, at constant volume, on a structure that the potential relaxed and DFT didn't, at 298 K", "highest phonon at Γ without LO–TO splitting: PET-OMat, harmonic, on a structure that the potential relaxed and DFT didn't"], "in_general": "The potential, and not DFT, relaxes the crystal. Force constants come from moving each atom in a supercell. A potential has no electric fields or spins, so the LO–TO splitting is missing. In PET-MAD, 14 of 217 non-magnetic crystals known at room temperature have imaginary modes, and nine in ten of the stable ones' entropies lie within 8% of measured ones (CRC Handbook; Robie and Hemingway, 1995). The potential gives the forces, and no DFT is run. Our own scripts relax the crystal, and find the force constants and frequencies at the calculated wavevectors. phonopy interpolates, and the scripts sum over its modes.", "caveats": ["The potential has no electric fields, so a polar insulator's LO–TO splitting is missing, and the top of its spectrum may be too low. PET-OMat learned no dispersion forces, so the low modes that move whole layers, chains or molecules are unsure."]}, "notes": ["Dispersion: every mode's frequency in cm⁻¹ along three lines from Γ, in the reciprocal axes of the conventional cell, up to the wave that doubles the primitive cell. A point with * is interpolated."], "caution": "Some of these results are doubtful; see the notes after them.", "structure": {"cell": {"a": 3.674, "c": 5.86}, "sites": [["Zr", "1a", 0, 0, 0], ["S", "2d", "1/3", "2/3", 0.2462]], "relaxed_in": "r²SCAN+rVV10", "starting_structure": "a calculated one from the Materials Project"}, "values": {"has_no_imaginary_phonon_by_a_learned_potential": true, "lowest_optical_phonon_at_Γ_(negative_if_imaginary)_by_a_learned_potential_in_cm⁻¹": 135, "highest_phonon_at_Γ_without_the_LO_shift_by_a_learned_potential_in_cm⁻¹": 324, "lowest_phonon_among_the_waves_that_double_the_cell_(negative_if_imaginary)_by_a_learned_potential_in_cm⁻¹": 18, "most_imaginary_phonon_(negative_or_0_if_there_is_none)_by_a_learned_potential_in_cm⁻¹": 0, "top_of_the_phonon_spectrum_by_a_learned_potential_in_cm⁻¹": 351, "mean_phonon_frequency_by_a_learned_potential_in_cm⁻¹": 206, "ratio_of_the_lowest_phonon_gap's_upper_edge_to_its_lower_(1_if_there_is_no_gap)_by_a_learned_potential": 1, "zero-point_energy_by_a_learned_potential_in_meV_per_atom": 38.4, "vibrational_entropy_at_298_K_by_a_learned_potential_in_J/(K·mol_of_atoms)": 30.0, "harmonic_heat_capacity_at_298_K_by_a_learned_potential_in_J/(K·mol_of_atoms)": 22.7}, "notes_on_the_results": {"notes": ["Harmonic phonons in the learned potential PET-OMat, which learned PBE, from moving each atom in a supercell at least 18 Å across. The potential itself relaxed the crystal, to 25.24 Å³ per atom (11% more than in r²SCAN+rVV10, with c 10% longer), and every value here is for that structure, which DFT didn't relax. The potential has no electric fields, so a polar insulator's LO–TO splitting is missing, and the top of its spectrum may be too low. PET-OMat learned no dispersion forces, so the low modes that move whole layers, chains or molecules are unsure.", "Structure as PET-OMat, and not DFT, relaxed it: {\"group\": \"P-3m1\", \"cell\": {\"a\": 3.685, \"c\": 6.439}, \"sites\": [[\"Zr\", \"1a\", 0, 0, 0], [\"S\", \"2d\", \"1/3\", \"2/3\", 0.2249]]} Neighbours: Zr has 6 S at 2.57 Å [ZrS₆ octahedron]. S has 3 Zr at 2.57 Å. The shortest Zr–Zr distance is 3.69 Å.", "Stability: no mode is imaginary at the wavevectors that were calculated. Between them the interpolation dips to 28i cm⁻¹ in a few modes, which is probably its own error. A weak instability to a uniform strain can be missed.", "At Γ the optical modes are at 135 (×2), 241 (×2), 306 and 324 cm⁻¹. The whole spectrum's top is 351 cm⁻¹.", "On the zone's boundary, where a wave doubles the cell, the lowest mode at each point is 18 cm⁻¹ at A, 60 cm⁻¹ at L and 61 cm⁻¹ at M. The softest has 59% of its kinetic energy on Zr and 41% on S, and moves the atoms mostly along c.", "The spectrum has no gap wider than 6 cm⁻¹.", "The mean frequency is 206 cm⁻¹. By element it is 145 for Zr and 237 for S. At 298 K the root-mean-square displacement along one axis, averaged over all directions, is 0.198 Å for Zr and 0.192 Å for S. No displacement here counts as a value, and each may be far off, since they rest on the longest waves, which the interpolation makes too soft.", "The zero-point energy is 38.4 meV per atom, and the vibrational free energy, with it, is −8 meV per atom at 298 K, −131 at 600 K and −352 at 1000 K. At 298 K the entropy is 30.0 and the heat capacity at constant volume 22.7 J/(K·mol of atoms), which is 91% of 3R. These leave out anharmonicity, thermal expansion and any part of the electrons or spins.", "Along (ζ, 0, 0), ζ = 0: 0 (×3), 135 (×2), 241 (×2), 306, 324; ζ = 1/8*: 17, 52, 76, 145, 241, 249, 272, 307, 315; ζ = 1/4*: 46, 80, 137, 161, 233, 244, 288, 300, 347; ζ = 3/8*: 60, 92, 172, 176, 229, 236, 267, 303, 325; ζ = 1/2: 61, 93, 175, 180, 228, 245, 261, 313, 314.", "Along (ζ, ζ, 0), ζ = 0: as above; ζ = 1/6: 50, 89, 148, 191, 232, 239, 287, 297, 331; ζ = 1/4*: 61, 132, 176, 221, 226, 232, 282, 297, 311; ζ = 1/3: 59, 171 (×2), 226, 231 (×2), 288 (×2), 305; ζ = 1/2: 61, 93, 175, 180, 228, 245, 261, 313, 314.", "Along (0, 0, ζ), ζ = 0: as above; ζ = 1/8*: 20i (×2), 7i, 145 (×2), 236 (×2), 305, 326; ζ = 1/4*: 28i (×2), 6i, 159 (×2), 228 (×2), 305, 331; ζ = 3/8*: 12i (×2), 14, 147 (×2), 235 (×2), 304, 335; ζ = 1/2: 18, 20 (×2), 135 (×2), 241 (×2), 304, 337."], "on_the_method": {"caveats": ["Stability: no mode is imaginary at the wavevectors that were calculated. Between them the interpolation dips to 28i cm⁻¹ in a few modes, which is probably its own error."]}}, "run_times": {"this_calculation": ["The learned potential PET-OMat, relaxation, and finite-displacement phonons in a supercell (216 atoms, 18 displacements): 14 s on 4 vCPUs (AMD EPYC).", "phonopy, phonon spectrum and thermal properties from given force constants (3 atoms): 1 s on 4 vCPUs (AMD EPYC).", "phonopy, phonon dispersion from given force constants (3 atoms): 1 s on 4 vCPUs (AMD EPYC).", "Together these used 64 vCPU-seconds."]}}